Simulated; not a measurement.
{"film": "amorphous In–Ga–Zn oxide (In:Ga:Zn = 2:3:1)", "defect": "an oxygen vacancy", "method": "Plane-wave PAW DFT in VASP 6.6.1, with the potentials In_d, Ga_d_GW, Zn, O and H, at 450 eV, in a periodic amorphous cell of about 72 metal atoms, made self-consistent at the one k-point (¼, ¼, ¼). Each run begins with a rough one in PBEsol, which in a charged cell gives a BRMIX warning, as it starts from neutral atoms. Every run is a single point at a structure that r²SCAN relaxed in our DFT code, in a cell that a learned potential had quenched. A defect's structure is a minimum from a search about one site. It needn't be the lowest there, nor its charge the stable one. The cell has one defect for about 100 O, and a uniform background cancels any charge. Its O are matched to the perfect film's by the least movement, which also names any vacant site, and a distance from the defect is from the nearest of that site and its H. r²SCAN and LAK are meta-GGAs, and HSE06 is a screened hybrid. A quadrupole coupling, as NMR sees it, is C_Q = eQV_zz/h, where V_zz is the largest principal value in size of the electric field gradient at the nucleus, with the atoms at rest and no spin. η is that tensor's asymmetry, from 0 to 1, and near 1 the sign of C_Q means little. Q is 2.85783 for ²H, −25.58 for ¹⁷O, 772 for ¹¹⁵In, 107 for ⁷¹Ga and 122 for ⁶⁷Zn, in mb (Pyykkö, Mol. Phys. 116, 1328, 2018), the last good to 8%. The cores are frozen, so their polarisation is left out. The atoms described are any H, any hydroxyl's O, the nearest metal to any H on metal and, where electrons are trapped, the nearby metal or pair of metals whose spheres gain most s electrons in r²SCAN. Beside an H, those must also match the metals that hold the electrons in our DFT code. If that leaves no O or no metal, the most changed one is added, which is that within 4 Å whose 1s level the defect moves most, up or down. In, Ga and Zn count as bonded to O within 2.65, 2.35 and 2.5 Å, and to H within 2.45, 2.2 and 2.25, and H to O within 1.3.", "film's_making": "The film is modelled by 8 cubic, periodic and stoichiometric cells of 174 atoms, with no surface and no hydrogen of their own. A learned potential cooled each from a melt, at 10 K/ps from 1,900 to 700 K, at no pressure. r²SCAN relaxed the cells to zero pressure, though a cube keeps a shear stress of about 1 GPa, and aged them: it put a vacancy (neutral, and +2) or a proton at each O, or a hydride beside each metal atom, relaxed, undid that and relaxed again, and kept any form that was over 0.04 eV lower with no O–O or metal–metal bond. A wider search can still find lower ones. A sputtered or ALD film isn't made so, and its structure may differ.", "known_errors": "Against PySCF's r²SCAN with all electrons in 11 small molecules, the gradients at In, Ga and Zn were on average 10 to 12% too small with the usual potentials, and 2 to 4% with semicore ones, which free the next s and p shells. With either they were about 4% too small at O, and 3% too large at H. In four cells of amorphous InGaZnO₄, semicore potentials raised In's by 10%, Ga's by 9% and Zn's by 4%. No value here is corrected for that. In five defects' cells with the usual potentials, a cutoff of 600 eV or four k-points moved an element's in r²SCAN by under 1% on average. No larger cell was tried, and no second code has repeated a film.", "lab_check": "Against seven measured couplings of Zn, Ga and O in crystalline oxides and hydroxides, r²SCAN's median miss was 20%, which misses our bar of 15%, LAK's 20% and HSE06's 18%. r²SCAN's were 20 to 26% too small at three Ga, 43% at the one Zn, and up to 17% too large at three O. With semicore potentials, which we tried afterwards, its median miss was 18%. We found none at In or H, or in a film.", "series": "Quadrupole couplings: oxygen vacancies in amorphous In–Ga–Zn oxide (In:Ga:Zn = 2:3:1)", "cell": {"name": "cell 7, site 93", "atoms_with_no_defect": "In24 Ga36 Zn12 O102", "side_Å": 12.98, "film's_density_g/cm³": 5.81}, "charge": "+2", "metals_about_the_vacant_site_in_the_perfect_film": "In3", "atoms_within_4_Å_of_the_defect_or_described_below,_by_their_numbers_in_this_cell,_xyz_in_Å": "the vacant site: 0.00 0.00 0.00; O 146: -1.66 -0.65 0.92; In 0: 0.75 -1.59 -1.32; In 3: -2.21 0.25 -0.79; O 142: 1.91 0.21 -1.47; O 128: -1.05 -0.92 -2.16; In 10: 2.22 1.61 0.01; Ga 58: -0.90 -2.22 1.40; O 118: -2.17 2.14 -0.01; O 150: -0.37 -3.05 -0.14; O 166: 0.58 -1.79 2.45; O 165: 1.89 1.51 2.00; O 141: 0.68 3.06 -0.60; Zn 69: 1.11 0.04 3.13; O 102: 2.46 -2.30 -0.26; O 81: 0.37 1.59 -3.18; Ga 56: -1.14 3.35 -0.84; O 169: -1.68 1.85 3.04", "about_this_form": ["A wider search in r²SCAN has since found a lower form at this site and charge."], "nuclei": [{"nucleus": "¹⁷O of atom 128", "is": "the most changed O within 4 Å", "neighbours_(and_how_many_O_each_metal_has)": "Ga at 1.85 Å (4 O), In at 2.09 Å (5 O), In at 2.14 Å (4 O)", "from_the_defect_Å": 2.57, "in_the_perfect_film": "Ga at 1.81 Å (4 O), In at 2.11 Å (5 O), In at 2.18 Å (5 O)", "moved_from_there_Å": 0.27, "in_the_perfect_film_in_r²SCAN": {"C_Q_MHz": 4.6, "η": 0.71}, "C_Q_MHz": {"r²SCAN": 6.27, "LAK": 5.85, "HSE06": 6.51}, "η": {"r²SCAN": 0.43, "LAK": 0.46, "HSE06": 0.41}}, {"nucleus": "¹¹⁵In of atom 3", "is": "the most changed metal within 4 Å", "neighbours": "O at 2.01, 2.05, 2.05 and 2.14 Å; nearest metal Ga at 3.25 Å", "from_the_defect_Å": 2.36, "in_the_perfect_film": "O at 2.06, 2.11, 2.11, 2.14 and 2.18 Å; nearest metal In at 3.18 Å", "moved_from_there_Å": 0.36, "in_the_perfect_film_in_r²SCAN": {"C_Q_MHz": 109, "η": 0.78}, "C_Q_MHz": {"r²SCAN": 300, "LAK": 294, "HSE06": 315}, "η": {"r²SCAN": 0.41, "LAK": 0.42, "HSE06": 0.41}}], "other_atoms_within_4_Å": {"columns": "the atom (and its neighbours), its distance from the defect in Å, C_Q in MHz in the perfect film in r²SCAN, the same here in r²SCAN, LAK and HSE06, and η here in r²SCAN", "rows": ["O 146 (InGaZn) 2.01 5.13 3.51 3.18 3.68 0.90", "In 0 (5 O) 2.20 251 213 210 224 0.80", "O 142 (In2Ga, was InGaZn) 2.42 2.98 6.19 5.85 6.42 0.20", "In 10 (5 O, was 4 O) 2.74 -115 -263 -259 -278 0.70", "Ga 58 (4 O) 2.77 14.9 11.7 11.5 11.9 0.87", "O 118 (In2Ga) 3.05 6.21 6.43 5.97 6.69 0.33", "O 150 (InGa2) 3.07 5.78 6.23 5.88 6.42 0.20", "O 166 (Ga2Zn) 3.09 5.79 6.09 5.79 6.24 0.13", "O 165 (In2GaZn, was In2Zn) 3.14 4.80 -2.88 2.74 -3.05 0.98", "O 141 (InGa2, was In2Ga2) 3.19 4.58 4.70 4.44 4.86 0.64", "Zn 69 (4 O) 3.32 25.2 23.2 23.6 23.5 0.90", "O 102 (In3Zn) 3.38 -2.46 -2.18 -2.02 -2.35 0.56", "O 81 (InGa2) 3.58 4.35 4.12 3.83 4.28 0.82", "Ga 56 (4 O) 3.64 -17.3 -13.4 -13.4 -13.9 0.88", "O 169 (InGa2) 3.93 -5.47 -5.70 -5.47 -5.84 0.98"]}, "run_times": ["r²SCAN ground state, with core levels and field gradients, in VASP, 2 runs (173 to 174 atoms): 608 to 748 s each on 16 vCPUs (AMD EPYC).", "LAK ground state, with core levels and field gradients, in VASP (173 atoms): 839 s on 16 vCPUs (AMD EPYC).", "HSE06 ground state, with core levels and field gradients, in VASP (173 atoms): 3,064 s on 16 vCPUs (Intel Xeon)."]}